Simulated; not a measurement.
{"formula": "SbAsSe3", "space_group": "Pnma", "property": "point defect", "of": {"defect": "As on Sb's site"}, "method": {"name": "r²SCAN+rVV10 supercell at one k-point, searched from several starting structures in PBEsol, corrected for its size, and set against HSE06's band edges", "program": "VASP 6.6.1, with our DFT code for the band edges and the permittivity, and pydefect 0.10.1 for the correction"}, "notes": ["Charges from +2 to −2 were calculated, in a supercell of 60 atoms whose images lie 9.6 Å apart. There, at one mean-value k-point, away from Γ, VASP relaxed 16 defect structures with PBEsol, and then, with r²SCAN+rVV10, the best at each charge that the defect held. A relaxation stops, often at its first step in the second functional, once it is predicted to gain under 4 meV more in the first or 8 meV in the second, and that gain is counted. One that runs out of steps may have up to 50 meV left. The size correction (after Kumagai and Oba) uses a static permittivity of 23 to 132 by axis.", "The remaining notes are on the crystal's structure and ground state.", "Without spin–orbit coupling, a narrow gap in r²SCAN+rVV10 of a compound of Sb, Te, Hg or Tl can be too wide as well as too narrow."], "caution": "Some of these results are doubtful; see the notes after them.", "structure": {"cell": {"a": 9.62, "b": 3.872, "c": 13.866}, "sites": [["Sb", "4c", 0.0293, 0.25, 0.1361], ["As", "4c", 0.1468, 0.25, 0.555], ["Se", "4c", 0.1656, 0.25, 0.9725], ["Se", "4c", 0.2991, 0.25, 0.7099], ["Se", "4c", 0.5023, 0.25, 0.1199]], "relaxed_in": "r²SCAN+rVV10", "starting_structure": "a calculated one from the Alexandria database"}, "values": {"host_band_gap_eV": 0.93, "stable_charges": [0], "transition_levels": [], "formation_energy_with_fermi_level_at_valence_band_top_eV": {"0": 0.06, "-2": 2.8}, "formation_energy_with_fermi_level_in_mid_gap_eV": 0.06, "growth_for_these_energies": {"favours_the_defect": "most", "chemical_potentials_from_elements_at_0_K_eV": {"As": -0.34, "Sb": -0.72}, "in_equilibrium_with": ["the phases into which the crystal would decompose, in its place", "solid As₂Se₃ from the Materials Project", "solid Sb₂Se₃ from the Materials Project"]}}, "ground_state": {"method": "r²SCAN+rVV10", "program": "our DFT code", "energy_above_hull_meV_per_atom": 14, "magnetic_order": "none"}, "notes_on_the_results": {"notes": ["Aligned by the mean electrostatic potential, HSE06's valence-band top lies 0.14 eV below r²SCAN+rVV10's, and its conduction-band bottom 0.14 eV above r²SCAN+rVV10's, whose gap is 0.65 eV with the supercell's settings. These values leave out spin–orbit coupling, which narrows the ground state's gap by 0.03 eV. Unless it is said below, a deep level stays put while those edges move, so its depth changes by that edge's shift.", "The defect is neutral at every Fermi level, with no level in the gap. No negative state was found to be stable in the gap (though the crossing (0/−2) lies only 0.43 eV inside the conduction band).", "At a charge of 0, it has 5 Se at 2.42 to 3.09 Å, where Sb had 5 Se at 2.62 to 3.09 Å, and lies 0.3 Å off the site.", "These energies put the crystal 14 meV per atom above its competing phases of other formulas, which is within the functional's error, so it is taken as level with them, which narrows the chemical potentials' range or fixes them.", "At a charge of −2, where it isn't stable, the last carriers may be the band's own, which only so small a cell holds near the defect. An electron that might trap itself beside it wasn't sought. Only the nearest neighbours are listed, so longer bonds may be left out."], "on_the_method": {"known_error": "This sort of defect wasn't checked systematically, but donors' levels deeper than 0.1 eV were 0.4 eV from measured ones on average, and anion vacancies' 0.6 eV; formation energies were 0.5 eV off for Schottky and Frenkel pairs, nearly all in halides, and a like calculation of neutral oxygen vacancies was 0.8 eV off."}}, "run_times": {"this_property": ["Our DFT code, r²SCAN single point, 2 runs (20 atoms): 14 s (20 k-points) and 42 s (72 k-points) on 4 vCPUs.", "Our DFT code, r²SCAN single point with band energies (20 atoms, 48 k-points, bands at 75 k-points): 3 s on one H100 GPU.", "Our DFT code, r²SCAN single point with band energies, 4 runs (20 atoms, 48 k-points): from 17 s (bands at 17 k-points) to 67 s (bands at 24 k-points) on 4 vCPUs, summing to 2.1 min.", "Our DFT code, HSE06 single point with band energies (20 atoms, 32 k-points, bands at 9 k-points): 10 min on 32 vCPUs (Intel Xeon).", "Our DFT code, r²SCAN single point with band energies (20 atoms, 48 k-points, bands at 4 k-points): 35 s on 4 vCPUs (Intel Xeon 6975P-C).", "Our DFT code, r²SCAN DFPT Γ-point phonons, permittivity and Born charges with their ground state (20 atoms, 72 k-points, further k-points of its own for the field's response): 14 s on one H100 GPU.", "pydefect, finite-size charge corrections, 14 runs: 2 to 3 s each on 4 vCPUs (AMD EPYC), summing to 39 s.", "Its runs, timed or not, include those on the perfect crystal, and any on an element, but not those behind its hull of competing phases."]}}